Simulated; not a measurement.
{"material": "amorphous SiO₂/largely crystalline HfO₂ with an oxide layer of 50% Al and 50% Ce, at 10.9×10¹⁴ cations/cm²", "family": "thinner and thicker dipole layers between amorphous silica and largely crystalline hafnia", "design": {"dopant": "Al", "codopant": "Ce", "share": 50, "cations": 12}, "added_cations_1e14_per_cm2": {"Al": 5.44, "Ce": 5.44}, "method": "Learned potentials made this structure. NEP89 quenched the two films, and PET-MAD relaxed them, and then, with every mass set to 25 u, melted the middle of the stack at 5000 K, held it at 3200 K for 4.5 ps, cooled it to 1400 K in 9 ps and then to 100 K, and relaxed it. r²SCAN at 500 eV (PAW, Γ point, dipole correction) then relaxed it for up to 12 steps, towards 0.12 eV/Å. Atoms tagged 0 stayed where the potentials put them, and those tagged 2 moved as one body. The undoped stacks' and crystalline oxides' values were calculated beforehand in the DFT code, with the same PAW files. A threshold shift is the vacuum step of a blank, which is the same stack with a layer of HfO₂, less this stack's. The blank's layer has as many cations as this one. What HSE06 adds to the blank is taken from a blank with eight. No cell was tested for whether bonds still join the silica to the hafnia.", "check_against_measurements": "At this dose the method failed its check. With La, Al and Y, mean shifts from the blank were 0.37 V off, where predicting no shift gives 0.29, though the three came out in the measured order. From the stack with no layer, which wasn't the check's zero, they were 0.20 V off. The measured values were interpolated or scaled from other doses, and the other elements and quantities are unchecked at this one. Measured with Al alone, in other stacks: +40 mV for each 10¹⁴/cm² (Suarez-Segovia et al., IEEE Electron Device Letters), and +0.12 V for 0.56 nm of its oxide (Zheng et al., IEEE Transactions on Electron Devices, 2022). No measured shift was compared for Ce.", "limits": "There is no silicon channel, gate metal or fixed charge, and the layer was put at the interface by hand. The potentials have no explicit long-range electrostatics. PET-MAD's energies favour large dipoles more than r²SCAN's do, so it probably exaggerates differences between layers. The slab's free faces can set its gap. The melt's height is fixed by an assumed volume for each oxide, which the added thickness mostly repeats.", "note": "This is one small glass. Its step scatters from glass to glass by 0.6 to 1.2 V, depending on the layer, so only the mean of many is a prediction. A state's shares are as the DFT code divides it among the atoms, and another division would give other shares.", "zero_of_the_shifts": "The blank only adds HfO₂ to HfO₂, which should shift nothing, yet its vacuum step lies 0.41 ± 0.05 V from that of the stack with no layer, for an unknown cause. So the zero of these shifts is unsure by about that much, and those from the blank were mostly more negative than the measured ones.", "threshold_shift_of_all_cells_V": {"mean": -0.475, "standard_error": 0.065, "cells": 122, "mean_from_the_stack_with_no_layer": -0.058}, "r2SCAN": {"vacuum_step_hafnia_less_silica_eV": 0.02, "slab_gap_eV": 0.313, "highest_filled_state_shares": {"O": 0.95, "Si": 0.0, "Hf": 0.05, "Ce": 0.0, "Al": 0.0}, "lowest_empty_state_shares": {"O": 0.04, "Si": 0.0, "Hf": 0.0, "Ce": 0.96, "Al": 0.0}, "threshold_shift_V": -1.05, "largest_force_left_eV_per_angstrom": 0.062, "dopants": {"Al": {"effective_coordination_number": 3.93, "oxygen_bond_angstrom": 1.76, "share_of_its_oxygens_on_Si": 0.26, "share_of_its_oxygens_on_Hf": 0.58}, "Ce": {"effective_coordination_number": 4.38, "oxygen_bond_angstrom": 2.184, "share_of_its_oxygens_on_Si": 0.33, "share_of_its_oxygens_on_Hf": 0.5}}, "Si_O_Si_bridges": 39, "oxygens_on_one_Si": 18, "O_O_bonds": 0}, "structure_from_the_learned_potentials": {"cell_angstrom": [10.5, 10.5, 31.0], "elements": "O Si O Si O O Si Si O Si O Si O O O O Si O O O O Si Si O O O Si O O O O O Si O O O O Si O O O O Si O O Si Si Si O O O Si O O Si O O O O O O Si Si O O O O O Si Si Si Si O Hf O O Hf O O O Hf Hf O O O Hf O Hf O Hf O O Hf O O O O Hf O O O O O Hf Hf O O Hf Hf O O Hf Hf O Hf O O Hf O O O O O O O O Hf O Hf O Hf O O O O O O Hf O O O Hf Hf Hf O Ce O O O O O O O Al O O Al Ce Ce O O Ce Al Ce O O O O O Al Al Ce Al O O O O", "tags": "001110000111110001010111100110010101011101101011111100110110000000000011112222222112121111212222121111112121222222222121111222211122121211112111111111111111111111111111111111111", "positions_angstrom": [[10.264, 2.8, 5.777], [2.263, 7.018, 7.321], [5.904, 4.177, 13.258], [5.882, 10.484, 12.962], [3.276, 6.557, 11.331], [3.798, 2.827, 8.566], [10.419, 5.594, 7.816], [8.931, 3.667, 6.285], [3.517, 6.931, 6.318], [8.677, 7.115, 12.67], [4.117, 0.842, 10.297], [3.862, 2.436, 10.133], [8.82, 3.921, 14.949], [4.273, 8.727, 10.276], [2.628, 7.058, 8.901], [5.298, 7.05, 8.142], [6.586, 6.3, 8.734], [7.742, 3.051, 11.905], [7.691, 7.498, 8.799], [9.04, 6.763, 11.086], [1.378, 5.684, 7.138], [7.786, 3.815, 16.189], [1.489, 8.475, 14.752], [9.153, 2.163, 10.123], [0.715, 0.522, 11.098], [4.754, 1.205, 6.624], [3.985, 2.627, 6.962], [6.201, 10.109, 11.381], [5.786, 1.615, 13.052], [5.816, 10.239, 8.595], [1.142, 0.468, 6.407], [9.183, 8.573, 13.097], [9.658, 3.0, 8.847], [1.658, 7.421, 13.573], [2.437, 2.69, 6.413], [4.067, 5.122, 16.526], [10.167, 6.987, 8.593], [9.925, 5.101, 14.875], [5.088, 3.155, 10.99], [6.87, 10.0, 14.199], [7.506, 3.908, 5.499], [1.627, 8.539, 10.869], [5.143, 10.092, 10.12], [3.308, 9.922, 7.717], [10.181, 0.914, 15.265], [5.055, 7.336, 6.554], [0.576, 9.645, 10.29], [9.086, 7.578, 9.671], [6.224, 5.808, 10.232], [8.887, 0.848, 12.745], [9.565, 9.064, 10.129], [6.18, 2.955, 12.243], [1.452, 8.335, 6.813], [1.031, 9.946, 8.813], [2.953, 7.772, 10.311], [2.34, 2.816, 10.629], [5.306, 8.948, 6.331], [0.095, 2.82, 12.084], [9.535, 6.004, 13.544], [5.923, 6.235, 5.689], [10.247, 4.506, 8.999], [1.723, 9.815, 7.392], [6.281, 4.722, 6.26], [6.855, 5.044, 7.75], [4.933, 3.802, 6.332], [8.547, 2.899, 7.668], [9.44, 5.187, 6.595], [0.447, 2.175, 8.262], [0.943, 2.064, 6.692], [4.836, 10.209, 7.289], [1.393, 1.9, 11.637], [9.086, 2.121, 11.782], [8.684, 3.58, 17.564], [9.551, 5.825, 21.379], [0.544, 6.359, 25.438], [0.539, 8.801, 25.499], [9.293, 2.413, 25.076], [2.289, 6.408, 23.479], [4.039, 6.358, 25.436], [2.29, 1.161, 23.495], [2.29, 7.654, 25.068], [10.443, 3.098, 18.806], [5.111, 3.084, 21.064], [9.29, 9.133, 23.686], [9.088, 9.968, 19.581], [5.792, 2.413, 25.077], [1.804, 3.741, 19.709], [0.646, 7.384, 17.25], [7.402, 10.237, 21.857], [5.555, 4.984, 20.927], [5.787, 6.412, 23.478], [7.575, 1.915, 20.536], [0.543, 4.995, 23.961], [2.29, 3.879, 23.679], [7.541, 8.801, 25.501], [0.541, 3.557, 25.495], [3.522, 4.987, 13.461], [9.29, 7.657, 25.069], [4.81, 0.511, 19.57], [2.508, 8.803, 20.504], [8.972, 7.704, 20.912], [7.525, 5.273, 21.782], [3.742, 5.301, 21.745], [0.328, 8.774, 20.325], [4.041, 10.247, 23.977], [10.409, 2.334, 20.793], [9.293, 6.409, 23.482], [2.847, 4.31, 18.01], [7.542, 10.249, 23.979], [5.792, 3.883, 23.682], [7.542, 1.115, 25.454], [2.291, 2.41, 25.077], [0.541, 10.247, 23.978], [9.294, 3.879, 23.677], [7.544, 4.995, 23.958], [0.544, 1.114, 25.454], [4.039, 8.799, 25.497], [9.024, 10.042, 14.436], [4.042, 1.113, 25.452], [6.821, 8.491, 18.826], [1.175, 3.389, 17.219], [0.861, 8.934, 18.386], [6.571, 2.879, 15.82], [5.792, 9.137, 23.689], [7.544, 3.558, 25.492], [5.791, 1.165, 23.495], [5.79, 7.655, 25.068], [3.11, 10.449, 17.442], [8.502, 5.657, 18.112], [0.241, 10.143, 21.768], [4.04, 4.995, 23.96], [2.29, 9.134, 23.686], [9.219, 7.541, 18.069], [9.292, 1.16, 23.496], [8.06, 9.558, 16.428], [7.539, 6.36, 25.432], [1.783, 6.138, 18.354], [1.746, 2.872, 21.479], [0.543, 4.62, 21.961], [3.923, 2.66, 17.619], [4.04, 3.556, 25.493], [9.091, 0.81, 21.14], [5.826, 1.284, 21.261], [2.915, 6.789, 20.247], [3.315, 1.746, 15.142], [5.33, 5.993, 12.145], [4.234, 5.265, 19.24], [2.428, 1.28, 20.662], [3.776, 7.769, 18.439], [9.611, 4.902, 19.571], [7.072, 6.97, 12.874], [9.946, 5.834, 16.34], [2.438, 1.574, 12.752], [3.561, 8.825, 17.041], [1.957, 9.985, 14.546], [5.693, 0.606, 16.761], [6.336, 9.761, 15.98], [1.285, 1.133, 16.526], [6.818, 8.178, 21.005], [5.16, 8.453, 16.305], [4.429, 9.966, 13.372], [1.712, 5.458, 12.76], [8.352, 9.124, 18.165], [5.43, 6.647, 17.783], [0.012, 8.565, 15.445], [0.916, 4.603, 14.514], [7.163, 5.328, 16.567], [4.437, 10.298, 21.909], [0.048, 1.253, 18.178], [3.154, 0.527, 13.872], [4.495, 1.017, 17.893], [4.595, 3.412, 15.271], [3.374, 10.342, 20.534], [0.884, 6.888, 20.788], [5.046, 7.216, 20.7], [2.344, 7.929, 16.076], [6.872, 5.728, 19.27]]}, "structure_after_r2SCAN": {"cell_angstrom": [10.5, 10.5, 31.0], "elements": "O Si O Si O O Si Si O Si O Si O O O O Si O O O O Si Si O O O Si O O O O O Si O O O O Si O O O O Si O O Si Si Si O O O Si O O Si O O O O O O Si Si O O O O O Si Si Si Si O Hf O O Hf O O O Hf Hf O O O Hf O Hf O Hf O O Hf O O O O Hf O O O O O Hf Hf O O Hf Hf O O Hf Hf O Hf O O Hf O O O O O O O O Hf O Hf O Hf O O O O O O Hf O O O Hf Hf Hf O Ce O O O O O O O Al O O Al Ce Ce O O Ce Al Ce O O O O O Al Al Ce Al O O O O", "tags": "001110000111110001010111100110010101011101101011111100110110000000000011112222222112121111212222121111112121222222222121111222211122121211112111111111111111111111111111111111111", "positions_angstrom": [[10.264, 2.8, 5.777], [2.263, 7.018, 7.321], [5.847, 4.212, 13.212], [5.763, 10.523, 12.892], [3.243, 6.578, 11.319], [3.798, 2.827, 8.566], [10.419, 5.594, 7.816], [8.931, 3.667, 6.285], [3.517, 6.931, 6.318], [8.657, 7.129, 12.598], [4.072, 0.853, 10.284], [3.788, 2.441, 10.122], [8.716, 3.954, 14.796], [4.232, 8.745, 10.25], [2.628, 7.058, 8.901], [5.298, 7.05, 8.142], [6.586, 6.3, 8.734], [7.651, 3.083, 11.81], [7.691, 7.498, 8.799], [9.042, 6.749, 11.037], [1.378, 5.684, 7.138], [7.643, 3.848, 16.012], [1.328, 8.539, 14.629], [9.123, 2.152, 10.093], [0.693, 0.522, 11.112], [4.754, 1.205, 6.624], [3.985, 2.627, 6.962], [6.156, 10.114, 11.344], [5.695, 1.65, 12.98], [5.816, 10.239, 8.595], [1.142, 0.468, 6.407], [9.101, 8.61, 12.981], [9.658, 3.0, 8.847], [1.538, 7.441, 13.491], [2.437, 2.69, 6.413], [3.872, 5.173, 16.395], [10.167, 6.987, 8.593], [9.84, 5.113, 14.791], [4.979, 3.207, 10.974], [6.716, 10.011, 14.12], [7.506, 3.908, 5.499], [1.587, 8.537, 10.859], [5.101, 10.107, 10.093], [3.308, 9.922, 7.717], [9.993, 0.942, 15.135], [5.055, 7.336, 6.554], [0.549, 9.657, 10.284], [9.084, 7.596, 9.647], [6.208, 5.825, 10.239], [8.75, 0.862, 12.668], [9.542, 9.084, 10.1], [6.1, 2.992, 12.192], [1.452, 8.335, 6.813], [1.031, 9.946, 8.813], [2.92, 7.794, 10.302], [2.245, 2.815, 10.55], [5.306, 8.948, 6.331], [0.001, 2.838, 12.053], [9.535, 6.028, 13.451], [5.923, 6.235, 5.689], [10.247, 4.506, 8.999], [1.723, 9.815, 7.392], [6.281, 4.722, 6.26], [6.855, 5.044, 7.75], [4.933, 3.802, 6.332], [8.547, 2.899, 7.668], [9.44, 5.187, 6.595], [0.447, 2.175, 8.262], [0.943, 2.064, 6.692], [4.836, 10.209, 7.289], [1.31, 1.941, 11.602], [8.992, 2.139, 11.743], [8.506, 3.631, 17.398], [9.277, 5.898, 21.221], [0.243, 6.43, 25.267], [0.238, 8.872, 25.329], [8.993, 2.484, 24.906], [1.989, 6.479, 23.308], [3.739, 6.429, 25.266], [1.99, 1.232, 23.324], [1.989, 7.725, 24.898], [10.229, 3.169, 18.687], [4.815, 3.164, 20.893], [8.99, 9.204, 23.516], [8.831, 10.055, 19.445], [5.492, 2.484, 24.906], [1.577, 3.818, 19.569], [0.436, 7.474, 17.13], [7.113, 10.313, 21.689], [5.297, 5.059, 20.776], [5.487, 6.483, 23.308], [7.311, 2.015, 20.42], [0.242, 5.066, 23.79], [1.99, 3.95, 23.509], [7.241, 8.872, 25.331], [0.241, 3.628, 25.325], [3.477, 5.013, 13.4], [8.99, 7.728, 24.899], [4.57, 0.583, 19.425], [2.239, 8.887, 20.347], [8.681, 7.769, 20.73], [7.247, 5.348, 21.597], [3.452, 5.363, 21.568], [0.063, 8.857, 20.192], [3.74, 10.318, 23.807], [10.168, 2.393, 20.631], [8.993, 6.48, 23.312], [2.608, 4.384, 17.896], [7.242, 10.32, 23.809], [5.492, 3.954, 23.511], [7.242, 1.186, 25.284], [1.991, 2.482, 24.907], [0.24, 10.318, 23.807], [8.994, 3.95, 23.507], [7.244, 5.066, 23.788], [0.244, 1.185, 25.283], [3.738, 8.87, 25.327], [8.866, 10.048, 14.363], [3.742, 1.184, 25.282], [6.571, 8.528, 18.658], [0.979, 3.451, 17.075], [0.594, 9.018, 18.247], [6.468, 2.864, 15.632], [5.492, 9.208, 23.519], [7.244, 3.629, 25.321], [5.491, 1.236, 23.324], [5.49, 7.726, 24.898], [2.902, 10.524, 17.302], [8.269, 5.703, 17.954], [-0.028, 10.221, 21.62], [3.74, 5.066, 23.79], [1.989, 9.205, 23.516], [8.982, 7.582, 17.914], [8.991, 1.231, 23.326], [7.879, 9.607, 16.328], [7.239, 6.432, 25.262], [1.584, 6.219, 18.208], [1.51, 2.954, 21.367], [0.25, 4.672, 21.785], [3.746, 2.75, 17.488], [3.74, 3.627, 25.323], [8.822, 0.909, 21.026], [5.546, 1.38, 21.122], [2.652, 6.869, 20.122], [3.214, 1.746, 15.088], [5.278, 6.024, 12.154], [3.989, 5.356, 19.09], [2.184, 1.381, 20.49], [3.578, 7.869, 18.314], [9.365, 4.966, 19.403], [7.058, 6.95, 12.83], [9.794, 5.879, 16.22], [2.375, 1.729, 12.73], [3.384, 8.908, 16.916], [1.768, 10.042, 14.349], [5.501, 0.668, 16.649], [6.162, 9.818, 15.893], [1.088, 1.237, 16.4], [6.536, 8.293, 20.87], [4.961, 8.525, 16.142], [4.288, 10.022, 13.244], [1.645, 5.472, 12.724], [8.126, 9.161, 18.064], [5.189, 6.689, 17.636], [-0.16, 8.618, 15.305], [0.841, 4.601, 14.463], [6.966, 5.341, 16.361], [4.162, 10.361, 21.74], [-0.164, 1.334, 18.015], [3.026, 0.573, 13.79], [4.283, 1.089, 17.756], [4.461, 3.426, 15.236], [3.101, 10.43, 20.378], [0.612, 6.959, 20.626], [4.804, 7.267, 20.574], [2.158, 8.025, 15.969], [6.614, 5.75, 19.062]]}, "run_times": ["melt and quench of 2 cells with the learned potential PET-MAD, 64 runs (177 atoms): 2,208 to 4,843 s each on 4 vCPUs (AMD EPYC, Intel Xeon).", "r²SCAN relaxation, 127 runs (177 atoms): 506 to 12,526 s each on 16 vCPUs (AMD EPYC, Intel Xeon).", "HSE06 single point, 4 runs (177 atoms): 598 to 713 s each on 16 vCPUs (AMD EPYC).", "r²SCAN relaxation, with no result as it passed its time limit: 21,604 s on 16 vCPUs (AMD EPYC)."]}